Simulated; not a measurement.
{"formula": "Ba2InSnO6", "space_group": "Fm-3m", "property": "magnetic ground state among collinear orders", "method": {"name": "r²SCAN", "program": "dft", "known_error": "On oxides and halides that come out as metals without a U in our tests, it told rightly whether a magnet has a net moment or is an antiferromagnet in 25 of 44, and gave moments to 32 of 38 that have no magnetic order. Its competing phases and elements may have used any of our builds. Put on one zero, their energies agreed within 0.13 meV per atom in nine of ten, but about one magnetic run in fifty ended in another state."}, "notes": ["The moments are spins alone, and a site's is that within a sphere whose radius is about 0.4 of its atom's shortest bond.", "The values with spin–orbit coupling rest on a further run, with no atom moved and the spins started along c. All the others leave it out.", "r²SCAN can give a metal moments that are too large, or that the real one lacks, and can choose the wrong order."], "caution": "Some of these results are doubtful; see the notes after them.", "values": {"magnetic_order": "ferromagnetic", "kind_of_order_is_decided_in_this_method": true, "net_moment_μB_per_formula_unit": 1.0, "magnetisation_T": 0.079, "site_moments_μB": {"O": 0.17}, "spin_polarisation_at_fermi_level_percent": -99, "whole_band_gap_of_the_insulating_spin_eV": 2.9, "with_spin_orbit": {"sizes_of_spin_moments_μB": {"O": 0.17}, "net_spin_moment_μB_per_formula_unit": 1.0}, "without_it_on_the_same_k_points": {"sizes_of_spin_moments_μB": {"O": 0.17}, "net_spin_moment_μB_per_formula_unit": 1.0}, "list_of_orders": [{"order": "parallel spins", "energy_meV_per_magnetic_atom": 0}, {"order": "no moments", "energy_meV_per_magnetic_atom": 6.9}]}, "structure": {"cell": {"a": 8.389}, "sites": [["Ba", "8c", 0.25, 0.25, 0.25], ["In", "4a", 0, 0, 0], ["Sn", "4b", 0.5, 0.5, 0.5], ["O", "24e", 0.2554, 0, 0]], "relaxed_in": "r²SCAN", "starting_structure": "a calculated one from the Alexandria database"}, "ground_state": {"method": "r²SCAN", "program": "dft", "energy_above_hull_meV_per_atom": 64}, "notes_on_the_results": {"notes": ["By their coarse meshes of k-points, the list's energies can be several meV off.", "The polarisation is averaged over about 0.1 eV, and is negative since it favours the minority spin.", "This is the lowest state found from nine collinear starts. The list's distances and energies, per O, are from rougher runs with fewer k-points, on the structure relaxed from parallel spins. With the full k-points, and relaxed only where that promised a gain, the best other state lies 7.3 meV per O higher.", "It is a half-metal, with its gap in the majority spin. The crystal's carriers and moments are those of holes in its anions' p bands. A functional without exact exchange spreads such holes too far, and so can a hybrid on the same symmetric structure. A real crystal would probably trap them, on single anions or in bonds between two, and not be a magnetic metal."]}}